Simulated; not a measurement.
{"material": "amorphous Si₃₆H₂₇B₂₁N₁₆ at 2.011 g/cm³", "nominal_atomic_percent": {"B": 21.0, "H": 27.0, "N": 16.0, "Si": 36.0}, "how_its_cells_were_made": "Learned potentials (NEPs) cooled 6 melts of about 123 atoms (starting temperature 2900 to 3400 K) at 6.3 to 30 K/ps, at the stated density. Of several coolings of each, the amorphous one of lowest energy was annealed by the learned potential PET-MAD. The amorphous ones were 5 from NEP89 and 1 from the NEP fitted to PBEsol. VASP, in r²SCAN+rVV10 without spin, then relaxed each glass's atoms at 0 K. Springs hindered gas molecules from forming while it was hot. The density is an input. So fast a quench leaves far more dangling bonds than a real film has, and the composition may really crystallise or unmix.", "cell": "Number 1 of 5. One cell's values scatter about the glass's.", "atoms_in_the_cell": {"B": 26, "H": 33, "N": 19, "Si": 44}, "structure": {"method": "A learned potential's quench, last relaxed in r²SCAN+rVV10 by our DFT code.", "cubic_cell_side_angstrom": 11.446, "positions_angstrom": {"B": [[7.22, 3.38, 9.98], [0.13, 0.56, 2.69], [7.01, 4.34, 1.28], [9.2, 9.7, 2.12], [6.45, 2.76, 1.81], [0.96, 11.24, 9.14], [5.57, 1.98, 0.47], [7.26, 0.23, 7.09], [1.99, 1.57, 3.58], [5.51, 3.1, 10.52], [5.86, 6.92, 10.83], [2.61, 8.55, 2.15], [8.28, 2.4, 11.02], [8.18, 4.13, 11.36], [6.49, 3.89, 5.69], [2.71, 6.14, 9.98], [7.61, 9.76, 10.94], [7.45, 9.39, 1.19], [6.82, 7.88, 3.57], [6.67, 1.79, 10.57], [5.41, 3.73, 0.75], [5.8, 7.15, 5.73], [8.16, 3.01, 1.29], [5.96, 9.53, 2.04], [3.03, 9.83, 6.44], [7.3, 1.54, 0.78]], "H": [[0.92, 8.31, 8.08], [4.48, 5.39, 6.54], [11.05, 3.4, 1.93], [0.83, 11.11, 7.95], [6.01, 6.8, 6.85], [5.66, 7.25, 9.68], [5.83, 9.25, 8.11], [6.58, 0.89, 9.81], [3.86, 1.22, 6.37], [5.11, 10.29, 1.65], [0.91, 9.57, 6.26], [0.69, 1.57, 3.47], [6.25, 0.72, 4.33], [4.65, 10.57, 10.88], [4.79, 0.04, 8.41], [0.55, 7.94, 10.31], [4.45, 4.29, 1.19], [4.61, 3.08, 9.73], [6.34, 3.01, 6.5], [6.37, 0.7, 6.44], [10.67, 7.86, 0.63], [9.13, 4.84, 11.22], [6.93, 11.22, 8.15], [7.07, 5.23, 2.09], [4.73, 6.95, 1.27], [7.49, 3.54, 8.83], [4.66, 1.23, 0.69], [2.99, 2.97, 11.0], [10.47, 1.0, 2.82], [3.83, 7.54, 6.07], [6.65, 10.13, 10.36], [7.82, 9.27, 5.3], [3.72, 5.54, 10.27]], "N": [[3.23, 9.48, 7.79], [2.57, 0.49, 4.21], [1.49, 10.17, 9.88], [10.74, 8.33, 4.54], [5.49, 3.98, 4.62], [2.84, 7.63, 9.84], [1.76, 9.8, 5.78], [4.84, 7.42, 0.38], [0.34, 10.67, 3.36], [2.58, 9.11, 0.83], [9.79, 10.84, 5.33], [4.51, 7.6, 5.32], [4.36, 9.8, 10.29], [5.78, 8.86, 3.3], [6.87, 7.1, 4.75], [4.19, 10.24, 5.53], [5.33, 1.08, 4.13], [2.93, 9.26, 3.36], [7.64, 4.7, 5.88]], "Si": [[2.59, 3.41, 6.84], [0.24, 1.42, 10.11], [1.83, 10.36, 4.15], [9.68, 3.52, 2.53], [10.18, 3.01, 4.81], [0.65, 4.24, 5.41], [0.72, 2.1, 6.97], [11.11, 6.91, 10.88], [6.33, 4.97, 10.89], [9.43, 1.27, 9.8], [9.38, 10.26, 10.12], [8.29, 11.16, 0.88], [0.22, 3.45, 8.9], [4.05, 4.55, 5.38], [8.7, 1.52, 7.57], [9.22, 6.92, 9.47], [0.97, 1.03, 0.85], [4.68, 10.03, 8.61], [1.44, 5.49, 0.18], [8.87, 3.71, 6.68], [2.32, 5.02, 3.93], [8.28, 7.73, 2.14], [8.35, 10.27, 6.27], [7.65, 7.72, 11.2], [1.85, 6.65, 2.27], [10.2, 7.55, 6.09], [3.71, 8.44, 11.09], [9.44, 5.8, 3.06], [9.33, 8.81, 7.95], [1.9, 5.08, 8.42], [10.29, 9.94, 3.9], [10.61, 9.63, 0.61], [2.06, 8.81, 8.87], [11.29, 7.07, 3.47], [8.28, 6.15, 5.12], [5.29, 2.68, 3.43], [1.46, 10.28, 0.19], [3.0, 3.09, 2.81], [4.09, 0.46, 5.12], [10.31, 0.95, 5.96], [0.18, 5.89, 6.95], [2.05, 3.16, 0.67], [9.93, 4.95, 8.32], [4.37, 9.0, 4.33]]}}, "density": {"method": "It's an input.", "g_per_cm3": 2.01}, "pressure": {"method": "The static pressure at that density, in r²SCAN+rVV10 by our DFT code.", "known_error": "It was within 1.5 GPa of VASP's in 19 films. It depends on the quench, and isn't a prediction of a deposited film's stress.", "gpa": 0.2}, "thermal_conductivity": {"method": "Calculated by the harmonic theory of Allen and Feldman, in r²SCAN+rVV10 without spin, by our plane-wave PAW DFT code. That relaxed the cell's atoms again at its volume, to 0.003 eV/Å, and found its force constants by perturbation theory, at 500 eV and the k-point (¼, ¼, ¼). They were interpolated to 4×4×4 wavevectors. The long-ranged forces of the Born charges are left out in this cell, where the filled and empty levels at that k-point, which may be a defect's, lie within 0.5 eV, and the levels there are smeared by 0.05 eV. A mode's diffusivity sums its couplings to the others by the heat flux, and we gave that sum's delta function a Gaussian's standard deviation of 1.5 meV, which is four spacings of the lower half of the modes. The modes have Bose–Einstein statistics, and the structure is frozen at every temperature. Anharmonicity, the long free paths of sound waves, any electrons' heat and a film's interfaces are left out.", "known_error": "It failed its check, and can read far too low. For 17 films of silicon nitride, silicon and carbon at room temperature, it gave a median 0.7 of the measured value, and 0.4 to 1.0 for eight in ten. It told them apart no better than one constant does. Hydrogenated silicon came out at a third of the measured value, and a bulk diamond-like carbon at under a tenth. Three carbon films read 0.8 to 1.5 at room temperature, and 0.4 to 0.9 at 100 K.", "cautions": ["Some of these results are doubtful; see the notes after them."], "at_300_k_w_per_m_k": 0.59, "along_x_y_and_z_at_300_k_w_per_m_k": [0.548, 0.633, 0.59], "by_temperature_w_per_m_k": {"100 K": 0.334, "150 K": 0.446, "200 K": 0.515, "250 K": 0.56, "300 K": 0.59, "400 K": 0.627, "500 K": 0.647, "600 K": 0.659}, "notes_on_the_results": {"cautions": ["In this cell, halving or doubling the Gaussian changes the value at 100 K by 10%."]}}, "notes_on_the_results": {"remarks": ["One melt gave no relaxation. The relaxation stalled."]}, "run_times": ["r²SCAN+rVV10 relaxation, perturbation theory and Allen–Feldman sums in our DFT code (122 atoms): 740 s on 16 vCPUs (AMD EPYC)."]}